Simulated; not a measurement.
{"formula": "C5H9Br3O2", "space_group": "P2_1/m", "property": "relaxed structure and formation energy", "method": {"name": "r²SCAN+rVV10", "program": "dft", "known_error": "On molecular and organic crystals with hydrogen in our tests, none with a Hubbard U, it put 14 formation energies 0.1 eV per atom below their measured enthalpies, and made volumes 5% too small, on average. Its competing phases and elements may have used any of our builds. Put on one zero, their energies agreed within 0.13 meV per atom in nine of ten, but about one magnetic run in fifty ended in another state."}, "notes": ["The hull is built from a list of measured and predicted phases of these elements, in the same method. Most of those were relaxed by a learned potential and then loosely by DFT, which in a few left the potential's cell as it was.", "The formation energy leaves out zero-point energy, which matters with so much hydrogen.", "The cohesive energy is relative to free atoms, and not to free molecules.", "An organic compound can lie far above the hull and still keep, since its bonds change only over high barriers.", "The groups are judged by their atoms' distances, and leave out bonds to metals.", "A label such as C1 counts that element's sites, in the structure's order.", "The formation energy is relative to graphite, H₂ molecules, O₂ molecules and solid Br₂.", "Our list of phases has no other structure of this formula, so none was compared.", "In a crystal of molecules, the gap in r²SCAN+rVV10 was typically 35 to 45% narrower than by G₀W₀ in our tests."], "values": {"formation_energy_eV_per_atom": -0.24, "energy_above_hull_meV_per_atom": 257, "cohesive_energy_eV_per_atom": 3.91, "band_gap_eV": 2.72, "gap_is_direct": false, "least_direct_gap_eV": 3.12, "density_g_per_cm3": 2.59, "volume_Å3_per_atom": 11.52, "magnetic_order": "none", "covalent_groups_of_non_metals_per_formula_unit": {"CHBr3": 1, "C4H8O2": 1}, "dimensions_of_bonding": 0, "is_polar": false, "nearest_neighbours_Å": {"C–H": 1.09, "C–O": 1.43, "C–Br": 1.94}, "neighbours": {"C1": "1 H at 1.09 Å and 3 Br at 1.94 Å", "C2 and C3": "2 H at 1.09 to 1.10 Å (109° apart), 1 O at 1.43 Å and 1 C at 1.51 Å (O–C–C 110 to 111°)", "H1, H2, H3, H4 and H5": "1 C at 1.09 to 1.10 Å", "O": "2 C at 1.43 Å (109° apart)", "Br1 and Br2": "1 C at 1.94 Å"}, "lowest_mixture_of_other_formulas": [{"formula": "(H3O)Br", "space_group": "R3m", "share_of_atoms": 0.526, "formation_energy_eV_per_atom": -0.827, "structure_is_from": "the Materials Project"}, {"formula": "C", "share_of_atoms": 0.237}, {"formula": "CH4", "space_group": "I-43m", "share_of_atoms": 0.132, "formation_energy_eV_per_atom": -0.258, "structure_is_from": "the Materials Project"}, {"formula": "HBr", "space_group": "Cmc2_1", "share_of_atoms": 0.105, "formation_energy_eV_per_atom": -0.264, "structure_is_from": "the Materials Project"}], "energy_above_that_mixture_meV_per_atom": 257}, "measured": ["Measured at 200 K: a = 4.203 Å, b = 19.357 Å, c = 6.025 Å and β = 106.76° (Yufit et al., CrystEngComm, 2012; COD 7214898). The relaxed volume is 6.7% smaller. In the measured cell, the relaxed fractional coordinates put every atom but H within 0.09 Å of its measured place, and every H within 0.33 Å. A measured place of H is often rough, above all where it was found with X-rays, which hardly see H and put it too near the atom that it is bonded to.", "Measured: volume 12.21 Å³/atom (160 K, diffraction).", "Measured: volume 12.35 Å³/atom (200 K, diffraction)."], "structure": {"cell": {"a": 4.064, "b": 18.967, "c": 5.933, "beta": 106.84}, "sites": [["C", "2e", 0.0323, 0.25, 0.3684], ["C", "4f", 0.3461, 0.5202, 0.7674], ["C", "4f", 0.4949, 0.5724, 0.9631], ["H", "2e", 0.7619, 0.25, 0.3601], ["H", "4f", 0.0729, 0.5111, 0.7494], ["H", "4f", 0.235, 0.0834, 0.0238], ["H", "4f", 0.3512, 0.6218, 0.9324], ["H", "4f", 0.3733, 0.5397, 0.6005], ["O", "4f", 0.4734, 0.5454, 0.1836], ["Br", "2e", 0.058, 0.25, 0.0469], ["Br", "4f", 0.2388, 0.1654, 0.5334]], "relaxed_in": "r²SCAN+rVV10", "before_relaxation": {"source": "a measured one from the Crystallography Open Database", "space_group": "P2_1/m", "cell": {"a": 4.203, "b": 19.357, "c": 6.025, "beta": 106.76}, "sites": [["C", "2e", 0.0455, 0.25, 0.3743], ["C", "4f", 0.3444, 0.5195, 0.7721], ["C", "4f", 0.4838, 0.5706, 0.9646], ["H", "2e", 0.836, 0.25, 0.352], ["H", "4f", 0.099, 0.5103, 0.747], ["H", "4f", 0.295, 0.0799, 0.029], ["H", "4f", 0.348, 0.612, 0.935], ["H", "4f", 0.368, 0.5388, 0.629], ["O", "4f", 0.471, 0.5437, 0.1821], ["Br", "2e", 0.0722, 0.25, 0.0608], ["Br", "4f", 0.2462, 0.1679, 0.5357]]}}, "notes_on_the_results": {"notes": ["DFT reaches this structure both by itself and after a learned potential has taken the relaxation's first steps. No distortion of lower symmetry was looked for, except any that an order of spins or orbitals brings, so the crystal may be unstable against one.", "Its volume ends 7% smaller than in the measured structure from which it began. The calculation leaves out thermal and zero-point expansion.", "The strongest bonds, judged by their lengths, form separate C₄H₈O₂ and CHBr₃ groups, and the shortest contact between those is H–H at 2.34 Å. That joins two of one kind of part, and not parts of different kinds. Between atoms other than H it is O–Br at 2.87 Å.", "The relaxed crystal is itself among the listed phases, and the Materials Project or the COD lists a sample in its space group.", "No moments survive from a start with parallel spins.", "The band gap is indirect, from the zone-boundary point k = (0.5, 0, 0) to the zone-boundary point k = (0, 0, 0.5). The least direct gap lies at the zone-boundary point k = (0, 0, 0.5). Here k is in the reciprocal axes of the conventional cell."]}, "run_times": {"relaxation_and_ground_state": ["The learned potential PET-MAD, first guess at the structure, which DFT may not use (38 atoms): 17 s on 4 vCPUs (AMD EPYC).", "r²SCAN+rVV10 single point, 2 runs (38 atoms, 20 k-points, spin-polarised): 14 to 16 s each on 16 vCPUs (Intel Xeon).", "r²SCAN+rVV10 relaxation, 4 runs (38 atoms): from 12 s (20 k-points, 11 steps) to 34 s (108 k-points, 2 steps) on 16 vCPUs, summing to 84 s.", "r²SCAN+rVV10 single point with band energies, 3 runs (38 atoms, 20 k-points): from 12 s (bands at 31 k-points) to 17 s (bands at 20 k-points) on 16 vCPUs (Intel Xeon), summing to 45 s.", "Together these used 44 vCPU-minutes."]}}